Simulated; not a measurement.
{"formula": "TiNiP2", "space_group": "Pnma", "property": "orbital make-up of the electronic states", "method": {"name": "r²SCAN, with Löwdin's projections of the states", "program": "our DFT code", "known_error": "In our tests on 61 crystals, our DFT code and VASP agreed within 0.05 eV on a centre and 1 point on a share nine times in ten, but another choice of orbitals often changes a share by 10 to 60% of itself, and typically moves a centre by 0.1 eV, or by 0.3 for an early metal's d and 0.7 for a metal's p."}, "notes": ["Our DFT code projects the states on free atoms' orbitals, made orthogonal by Löwdin's method, and our own script averages over energy, so counts and shares are approximate.", "A shell's centre is the mean energy of the middle 80% of its filled states, over all its element's atoms, and its marks are the means around their 10% and 90% points. Its count includes its share of the bonds, so a formally empty shell has one too.", "Energies are from the Fermi level, and states are counted down to −12 eV, or −17 for Ti 3d and P 3p. A shell may have gaps between its marks, so its centre is a mean and needn't be a level. Weight in a distant band can pull a mark far out, and the centre too.", "Densities of states are of both spins, and are converged to about 5%, except beside narrow peaks and in dips. Those at the Fermi level are averaged over about 0.1 eV, so beside a steep edge they take in its tail.", "The rest of the states lies in shells that aren't named, such as most elements' outer s, or in no orbital, as between the atoms. Most metals' empty p shells aren't projected on, so their neighbours' counts and shares take in part of that weight."], "structure": {"cell": {"a": 5.227, "b": 3.309, "c": 12.229}, "sites": [["Ti", "4c", 0.018, 0.25, 0.1695], ["Ni", "4c", 0.0156, 0.25, 0.4143], ["P", "4c", 0.1377, 0.25, 0.694], ["P", "4c", 0.1856, 0.25, 0.964]], "relaxed_in": "r²SCAN", "starting_structure": "a calculated one from the Alexandria database"}, "values": {"filled_shells": {"Ti 3d": {"electrons_per_atom": 3.1, "centre_eV": -2.35, "lower_mark_eV": -7.2, "upper_mark_eV": -0.3}, "Ni 3d": {"electrons_per_atom": 8.8, "centre_eV": -2.57, "lower_mark_eV": -4.6, "upper_mark_eV": -1.0}, "P 3p": {"electrons_per_atom": 3.7, "centre_eV": -4.12, "lower_mark_eV": -7.1, "upper_mark_eV": -1.2}}, "states_at_the_fermi_level_per_eV_per_atom": 0.42, "mean_states_per_eV_per_atom_in_ranges_from_the_fermi_level": {"−1.5 to 0 eV": 0.61, "−0.3 to 0 eV": 0.51, "0 to 0.3 eV": 0.38, "0 to 1.5 eV": 0.37}, "shares_at_the_fermi_level_percent": {"Ti 3d": 42, "P 3p": 25, "Ni 3d": 25, "the rest": 9}, "states_at_the_fermi_level_per_eV_per_atom_of_its_element": {"Ti 3d": 0.7, "Ni 3d": 0.41, "P 3p": 0.21}}, "ground_state": {"method": "r²SCAN", "program": "our DFT code", "energy_above_hull_meV_per_atom": 60, "magnetic_order": "none"}, "notes_on_the_results": {"notes": ["Within 1.5 eV of the Fermi level the density of states, per eV and atom and averaged over about 0.1 eV, is highest (0.91) at the lower end of that range. Within 1.5 eV of the Fermi level it is lowest (0.26) at +0.55 eV."]}, "run_times": {"this_property": ["Our DFT code, r²SCAN single point with density of states (16 atoms, 231 k-points, 1,560-point k-mesh for the density of states): 29 s on 16 vCPUs (AMD EPYC)."]}}